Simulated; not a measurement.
{"formula": "ScPd4Au", "space_group": "Cmmm", "property": "Bader charges", "method": {"name": "r²SCAN, with Bader's analysis of the density", "program": "our DFT code", "known_error": "In our tests on over 100 crystals, our DFT code's and VASP's mean charges of an element differed by 0.01 e in the median, and by about 0.3 e at most, in perchlorates, where our DFT code's match a calculation with all the electrons."}, "notes": ["A Bader charge is not an oxidation state: in a salt it's usually smaller, and in an alloy it also counts how the atoms share the space.", "Our own script averages the atoms' charges, and gives any maximum of the density on a bond between two like atoms of a non-metal or metalloid to those atoms.", "Electrons between the atoms, as in an electride, count as an atom's unless the density has a maximum there.", "The values leave out spin–orbit coupling."], "values": {"mean_charges_e": {"Sc": 1.69, "Pd": -0.27, "Au": -0.6}, "mean_basin_volumes_Å3": {"Sc": 9.7, "Pd": 16.6, "Au": 19.1}}, "structure": {"cell": {"a": 4.049, "b": 11.578, "c": 4.061}, "sites": [["Sc", "2a", 0, 0, 0], ["Pd", "4i", 0, 0.3354, 0], ["Pd", "4j", 0, 0.168, 0.5], ["Au", "2c", 0.5, 0, 0.5]], "relaxed_in": "r²SCAN", "starting_structure": "a calculated one from the Alexandria database"}, "ground_state": {"method": "r²SCAN", "program": "our DFT code", "energy_above_hull_meV_per_atom": 17, "magnetic_order": "none"}, "run_times": {"this_property": ["Our DFT code, r²SCAN single point with Bader charges (6 atoms, 900 k-points): 24 s on 4 vCPUs (AMD EPYC)."]}}